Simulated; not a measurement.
{"formula": "Ce3NiS6", "space_group": "Cmc2_1", "property": "orbital make-up of the electronic states", "method": {"name": "r²SCAN, with Löwdin's projections of the states", "program": "our DFT code", "known_error": "In our tests on 61 crystals, our DFT code and VASP agreed within 0.05 eV on a centre and 1 point on a share nine times in ten, but another choice of orbitals often changes a share by 10 to 60% of itself, and typically moves a centre by 0.1 eV, or by 0.3 for an early metal's d and 0.7 for a metal's p."}, "notes": ["Our DFT code projects the states on free atoms' orbitals, made orthogonal by Löwdin's method, and our own script averages over energy, so counts and shares are approximate.", "A shell's centre is the mean energy of the middle 80% of its filled states, over all its element's atoms, and its marks are the means around their 10% and 90% points. Its count includes its share of the bonds, so a formally empty shell has one too.", "Energies are from the Fermi level, and states are counted down to −12 eV, or −17 for Ce 5d and S 3p. A shell may have gaps between its marks, so its centre is a mean and needn't be a level. Weight in a distant band can pull a mark far out, and the centre too.", "Densities of states are of both spins, and are converged to about 5%, except beside narrow peaks and in dips. Those at the Fermi level are averaged over about 0.1 eV, so beside a steep edge they take in its tail.", "Most metals' empty p shells aren't projected on, so their neighbours' counts and shares take in part of that weight.", "The d shell of Ce is wide enough to take in part of the neighbours' states, so its weight in the filled states and at the Fermi level can be too high.", "These states are calculated without spin–orbit coupling, which would split Ce 4f.", "The remaining notes are on the crystal's structure and ground state.", "r²SCAN leaves the 4f electron of trivalent Ce at the Fermi level, which can make an insulator a metal. A partly filled 4f shell has several states in r²SCAN, and a calculation can end in one that is up to 0.1 eV per atom above the lowest.", "Without a U, r²SCAN can turn an insulating sulfide or selenide with moments into a metal, as r²SCAN did GaV₄S₈ in our tests, though most such metals had no gap in HSE06 either.", "r²SCAN can give a metal moments that are too large, or that the real one lacks, and can choose the wrong order."], "caution": "The crystal's structure or ground state is in some doubt; see the notes after the results.", "values": {"filled_shells": {"Ce 5d": {"electrons_per_atom": 1.9, "centre_eV": null, "lower_mark_eV": null, "upper_mark_eV": -1.7}, "Ce 4f": {"electrons_per_atom": 1.1, "centre_eV": -0.63, "lower_mark_eV": -2.5, "upper_mark_eV": 0.0}, "Ni 3d": {"electrons_per_atom": 8.4, "centre_eV": -2.98, "lower_mark_eV": -4.7, "upper_mark_eV": -1.2}, "S 3p": {"electrons_per_atom": 4.6, "centre_eV": -2.78, "lower_mark_eV": -4.3, "upper_mark_eV": -1.3}}, "states_at_the_fermi_level_per_eV_per_atom": 1.41, "mean_states_per_eV_per_atom_in_ranges_from_the_fermi_level": {"−1.5 to 0 eV": 0.59, "−0.3 to 0 eV": 0.67, "0 to 0.3 eV": 0.33, "0 to 1.5 eV": 1.87}, "shares_at_the_fermi_level_percent": {"Ce 4f": 96, "S 3p": 2, "Ce 5d": 1, "Ni 3d": 1}, "states_at_the_fermi_level_per_eV_per_atom_of_its_element": {"Ce 5d": 0.041, "Ce 4f": 4.52, "Ni 3d": 0.11, "S 3p": 0.048}}, "structure": {"cell": {"a": 10.904, "b": 13.412, "c": 6.604}, "sites": [["Ce", "4a", 0, 0.1077, 0], ["Ce", "8b", 0.1824, 0.3957, 0.078], ["Ni", "4a", 0, 0.3068, 0.6179], ["S", "4a", 0, 0.2795, 0.2743], ["S", "4a", 0, 0.4601, 0.774], ["S", "8b", 0.1604, 0.0244, 0.2897], ["S", "8b", 0.1606, 0.2374, 0.7899]], "relaxed_in": "r²SCAN", "starting_structure": "a calculated one from the Alexandria database"}, "ground_state": {"method": "r²SCAN", "program": "our DFT code", "energy_above_hull_meV_per_atom": 54, "magnetic_order": "antiferromagnetic", "kind_of_order_is_decided_in_this_method": false}, "notes_on_the_results": {"notes": ["Part of Ce 5d lies far down, among the s bands, which pull its lower mark down to −12.3 eV, and can pull its centre too, which comes out at −4.15 eV, so neither is given as a value.", "Within 1.5 eV of the Fermi level the density of states, per eV and atom and averaged over about 0.1 eV, is highest (5.50) at the upper end of that range. Unaveraged, it is under 0.002, as in a gap or a very light band, from about −0.57 to −0.07 eV.", "The remaining notes are on the crystal's structure and ground state.", "The magnetic order is undecided, since the lowest states are too close to rank with confidence."]}, "run_times": {"this_property": ["Our DFT code, r²SCAN single point with density of states, with its SCF unconverged (40 atoms, 72 k-points, 300-point k-mesh for the density of states, spin-polarised): 17 min on 16 vCPUs (Intel Xeon).", "Our DFT code, r²SCAN single point with density of states (40 atoms, 72 k-points, 300-point k-mesh for the density of states, spin-polarised): 37 min on 32 vCPUs (Intel Xeon).", "Together these used 25 vCPU-hours."]}}